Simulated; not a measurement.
{"formula": "TiPtGa2", "space_group": "Cmcm", "property": "plasma frequency and Fermi velocity", "method": {"name": "r²SCAN", "program": "The DFT code and BoltzTraP2 26.3.1", "known_error": "In our tests on 28 metals, its plasma frequencies missed the measured ones by 13% in the median and were mostly too high, most of all in the magnets Fe and FeSn, at 1.7 and 2.6 times the measured."}, "notes": ["BoltzTraP2 interpolated the bands from 701 irreducible k-points. The sums over the Fermi surface are at 300 K, without spin–orbit coupling. The plasma frequency is Drude's, unscreened. All electrons are taken to have one mean free path λ, which isn't calculated. Correlations that make electrons heavier are left out.", "These are the figures of the magnetic order that is given, and can change much with that order."], "caution": "The crystal's structure or ground state is in some doubt; see the notes after the results.", "values": {"plasma_frequency_eV": 3.83, "rms_fermi_velocity_1e5_m_per_s": 4.74, "resistivity_times_mean_free_path_1e-16_ohm_m2": 17.5, "lowest_plasma_frequency_eV": 3.09, "highest_plasma_frequency_eV": 4.32, "resistivity_times_mean_free_path_along_best_axis_1e-16_ohm_m2": 14.7, "resistivity_times_mean_free_path_along_worst_axis_1e-16_ohm_m2": 22.0, "spin_polarisation_of_current_percent": 6}, "structure": {"cell": {"a": 4.121, "b": 9.682, "c": 6.356}, "sites": [["Ti", "4c", 0, 0.0816, 0.25], ["Pt", "4c", 0, 0.8005, 0.25], ["Ga", "8f", 0, 0.3744, 0.0413]], "relaxed_in": "r²SCAN", "starting_structure": "a calculated one from the Alexandria database"}, "ground_state": {"method": "r²SCAN", "program": "dft", "energy_above_hull_meV_per_atom": 68, "magnetic_order": "ferromagnetic", "kind_of_order_is_decided_in_this_method": false}, "notes_on_the_results": {"notes": ["The plasma frequency is 4.32 eV along a, 3.97 along b and 3.09 along c, with a root mean square of 3.83.", "The resistivity times λ is 14.7 × 10⁻¹⁶ Ω m² along a, 17.2 along b and 22.0 along c, with a harmonic mean of 17.5.", "The mean plasma frequency is 2.79 eV for the majority spin and 2.62 eV for the minority spin, which add in squares. In these sums the two spins have 0.27 and 0.13 states per eV and atom, with root-mean-square velocities of 4.20 and 5.68 × 10⁵ m/s. With one relaxation time, the current's spin polarisation is 6%, in favour of the majority spin.", "The remaining notes are on the crystal's structure and ground state.", "The magnetic order is undecided, since the lowest states are too close to rank with confidence. DFT often gives a metal weak moments that the real one lacks, so this one's may not be real."]}, "run_times": {"this_property": ["r²SCAN single point with band energies, 5 runs (8 atoms, 768 k-points, spin-polarised): from 24 s (bands at 320 k-points) to 55 s (bands at 701 k-points) on 16 vCPUs (Intel Xeon), summing to 3.1 min.", "BoltzTraP2, band interpolation and Boltzmann transport, 3 runs (8 atoms, 11 bands): from 8 s (108 irreducible k-points) to 10 s (701 irreducible k-points) on 4 vCPUs (Intel Xeon), summing to 27 s.", "Together these used 52 vCPU-minutes."]}}